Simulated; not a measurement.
{"material": "ZrO2 with Zn on 3.12% of the cation sites and compensating vacancies on 1.56% of the O sites, as a (001) film at +2% biaxial strain", "series": ["ZrO2 with 1 X on cation sites and 1 anion vacancy, in a cell of 32 formula units, as a (001) film at +2% strain: the element X changes", "ZrO2 with 1 Zn on cation sites and 1 anion vacancy, in a cell of 32 formula units, as a (001) film: the strain changes"], "method": "Plane-wave PAW DFT in our DFT code, with static nuclei, in a neutral periodic cell of 32 formula units, Zr31ZnO63. Structures were searched with the learned potential PET-MAD, which also proposed the steps, and relaxed on r²SCAN+rVV10's forces at the k-point (¼, ¼, ¼). Values in r²SCAN, PBEsol and LDA are each relaxed again in that functional, on its own lattice, and HSE06's are single points on the r²SCAN+rVV10 structures. Energies, gaps and charges are taken on four k-points that include Γ, after a search for lower electronic states, which also tries spin in the main method, and in the others if the gap is narrow. A gap is between the last filled and the first empty level there, a defect's included. The smooth cutoff is centred at 570 eV, or 510 eV in HSE06. The film is a bulk cell with no surfaces, whose plane is held at this strain from the same composition's stress-free polar phase (positive is tensile). It can stretch and shear out of that plane. The polar phase's long axis is a, its polar and spacer layers alternate along b, and its polar axis is c. Space groups are those of the pure oxides. The starting state was tested for a plateau by relaxing its atoms further, towards 0.001 eV/Å, and then its cell if they moved, and any fall of over 0.5 meV per formula unit was kept. The reversed states and any minimum on a route weren't tested so. The cations are in one fixed quasi-random arrangement. Coordinations are Hoppe's effective ones, with their weighted bond lengths. The dopants' and vacancies' sites aren't searched again in the reversed state, so it can differ in energy. Uniform reversal is a climbing elastic band on which the rows of anions along c are held in step, as is the ions' net shift along a and b. The atoms are otherwise free. A barrier is its top over the starting state. That top wasn't tested for a second unstable direction, so a lower way may lie beside it. The polarisation is half the charge that a reversal moves along c, by Berry phases. Those phases, and the images' and the reversed state's energies, are at (¼, ¼, ¼). The steepest slope is the field along c at which the band's own path would run downhill throughout. Nothing is relaxed in a field, so it only estimates the intrinsic coercive field. Real films switch by nuclei and moving walls, at lower fields. The free path holds no atoms, and its barrier depends on the cell's size. It was searched with PET-MAD, on which its way between the saddles rests. The other methods have only the saddle that is highest in the main one.", "known_errors": ["The checks against measurements give mean differences, for r²SCAN+rVV10 unless another method is named. Our marks were set beforehand. A value's is in brackets, and changes between compositions or stresses have to be within 50% of their size, with 80% going the right way.", "The polarisation by the tetragonal route, against spontaneous ones inferred from Y-doped HfO2 films: 12% off on 3 values (mark 20%). This met our marks.", "That polarisation, against √3 times the remanent one of (111) HfO2 films with Ce, Y or Zr: 2.1 times as large on 5 values (mark 20%); the changes are 46% off; 2 of 2 go the right way. This missed our marks. A remanent value counts only the part of a film that is polar and switches.", "The steepest slope of a uniform reversal's energy against its polarisation, on the route where it's least, against the coercive fields along c of (111) HfO2 films with Ce, Y or Zr: 7.7 times as large on 5 values (mark 50%). This missed our marks. Films switch by nuclei and moving walls.", "Barriers have no measured values. Other dopants weren't checked, nor the effects of vacancies or strain.", "VASP's r²SCAN+rVV10 differs by 4% on 22 barriers (of 74 meV per formula unit on average).", "In undoped crystals, on 24 barriers (of 106 meV per formula unit on average), the differences from the RPA are 5% for r²SCAN+rVV10, 7% for r²SCAN, 5% for PBEsol, 9% for LDA and 12% for HSE06.", "The free path is searched twice, the second time harder, and the lower sound one is kept. ", "Our DFT code warns that the Berry phases' mesh is coarse, but 2×2×4 k-points changed 15 polarisations by 0.3% at most.", "Another quasi-random arrangement of the dopants changed 48 uniform barriers by 11% on average, and 37 meV per formula unit at most."], "doubts": ["Some of these results are doubtful; see the notes after them."], "starting_state": {"r²SCAN+rVV10": {"a_b_c_A": [5.369, 5.16, 5.037], "angles_deg": [90.0, 89.8, 90.0], "volume_per_cation_site_A3": 34.88, "by_element": {"Zn": {"coordination": 5.0, "bond_A": 2.083, "bader_charge_e": 1.36}, "Zr": {"coordination": 6.5, "bond_A": 2.151, "bader_charge_e": 2.69}, "O": {"coordination": 3.3, "bond_A": 2.15, "bader_charge_e": -1.34}}, "mean_anion_shifts_from_fluorite_A": {"tetragonal_along_a": 0.377, "polar_along_c": 0.244, "antipolar_along_c": 0.253}, "mean_stress_in_the_plane_GPa": 7.5}, "gap_eV": {"r²SCAN+rVV10": 3.8, "HSE06": 5.0}}, "uniform_reversal": {"by the tetragonal structure": {"motion": "The threefold oxygens go back through their fluorite sites, and the same layers end polar.", "barrier_meV_per_formula_unit": {"r²SCAN+rVV10": 28.5, "PBEsol": 29.4, "HSE06": 30.4}, "polarisation_uC_per_cm2": {"r²SCAN+rVV10": 41.2, "r²SCAN": 38.2, "PBEsol": 42.2, "LDA": 45.7}, "reversed_state's_energy_meV_per_formula_unit": {"r²SCAN+rVV10": 7.0, "r²SCAN": 7.2, "PBEsol": 6.5, "LDA": 6.6}, "no_field": "In r²SCAN+rVV10, r²SCAN, PBEsol and LDA the band takes another way, or is too irregular for one.", "r²SCAN+rVV10": {"tetragonal_minimum": "none, so the band may pass by other structures", "note": "A structure on the way lies below both polar states, so they're only metastable against it.", "anions'_mean_travel_against_the_cations_A": 0.484, "effective_charge_of_an_anion_over_that_travel_e": -1.88, "images": {"charge_switched_uC_per_cm2": [0.0, 4.9, 10.7, 17.2, 23.6, 29.9, 35.5, 45.9, 44.2, 44.4, 44.5, 44.1, 45.4, 48.7, 52.1, 57.8, 64.2, 70.6, 76.7, 82.4], "energy_meV_per_formula_unit": [0.0, 3.8, 11.5, 17.2, 15.6, 4.5, -13.3, -32.4, -6.6, 7.4, 17.0, 22.5, 25.2, 27.2, 28.5, 28.2, 24.3, 17.4, 10.4, 7.0], "largest_force_left_eV_per_A": 0.07}}, "top": {"r²SCAN+rVV10": {"a_b_c_A": [5.369, 5.16, 5.041], "angles_deg": [90.1, 89.2, 90.0], "volume_per_cation_site_A3": 34.91, "by_element": {"Zn": {"coordination": 3.8, "bond_A": 2.008, "bader_charge_e": 1.36}, "Zr": {"coordination": 5.9, "bond_A": 2.133, "bader_charge_e": 2.69}, "O": {"coordination": 3.0, "bond_A": 2.13, "bader_charge_e": -1.34}}, "mean_anion_shifts_from_fluorite_A": {"tetragonal_along_a": 0.334, "polar_along_c": -0.06, "antipolar_along_c": -0.054}, "mean_stress_in_the_plane_GPa": 7.1}, "gap_eV": {"r²SCAN+rVV10": 4.31, "HSE06": 5.47}}}, "with the layers changing roles": {"motion": "The spacer layers turn polar as the polar ones turn into spacers. Halfway is the Pbcn structure, or the tetragonal one where the antipolar shift vanishes.", "barrier_meV_per_formula_unit": {"r²SCAN+rVV10": 17.9, "r²SCAN": 12.6, "PBEsol": 16.4, "LDA": 24.1}, "HSE06_along_the_band": {"about": "The r²SCAN+rVV10 top is image 10, where the start is 0. HSE06 was run on each inner image whose r²SCAN+rVV10 energy over the start is positive and exceeds 80% of HSE06's at that top, and its highest counts as its top. Its own path wasn't relaxed.", "energy_by_image_meV_per_formula_unit": {"2": 5.0, "3": 4.3, "9": -3.4, "10": 8.6, "11": 9.4, "the band's end": 10.1}}, "polarisation_uC_per_cm2": {"r²SCAN+rVV10": 41.3, "r²SCAN": 37.8, "PBEsol": 42.0, "LDA": 45.7}, "steepest_slope_as_a_field_there_and_back_MV_per_cm": {"r²SCAN": [23.7, 35.0], "LDA": [35.1, 34.7]}, "reversed_state's_energy_meV_per_formula_unit": {"r²SCAN+rVV10": 11.7, "r²SCAN": 10.6, "PBEsol": 12.0, "LDA": 13.8}, "no_field": "In r²SCAN+rVV10 and PBEsol the band takes another way, or is too irregular for one.", "antipolar_shift_near_halfway_A": {"r²SCAN+rVV10": 0.28, "r²SCAN": 0.25, "PBEsol": 0.28, "LDA": 0.24}, "r²SCAN+rVV10": {"note": "A structure on the way lies below both polar states, so they're only metastable against it.", "anions'_mean_travel_against_the_cations_A": 0.484, "effective_charge_of_an_anion_over_that_travel_e": -1.89, "images": {"charge_switched_uC_per_cm2": [0.0, 6.7, 13.2, 19.3, 32.6, 41.1, 42.6, 44.7, 50.6, 60.7, 73.3, 76.8, 82.5], "energy_meV_per_formula_unit": [0.0, 5.7, 14.1, 17.7, -1.6, -39.9, -56.6, -43.6, -12.0, 13.2, 17.9, 15.3, 11.7], "largest_force_left_eV_per_A": 0.04}}, "top": {"r²SCAN+rVV10": {"a_b_c_A": [5.369, 5.16, 5.062], "angles_deg": [90.4, 87.6, 90.0], "volume_per_cation_site_A3": 35.02, "by_element": {"Zn": {"coordination": 4.6, "bond_A": 2.073, "bader_charge_e": 1.36}, "Zr": {"coordination": 6.2, "bond_A": 2.136, "bader_charge_e": 2.69}, "O": {"coordination": 3.2, "bond_A": 2.138, "bader_charge_e": -1.34}}, "mean_anion_shifts_from_fluorite_A": {"tetragonal_along_a": 0.387, "polar_along_c": -0.185, "antipolar_along_c": 0.239}, "mean_stress_in_the_plane_GPa": 5.1}, "gap_eV": {"r²SCAN+rVV10": 3.9, "HSE06": 5.07}}}, "across the cation planes": {"motion": "The threefold oxygens go on through a plane of cations, by the Pbcm structure. That moves charge the opposite way to the other two routes.", "barrier_meV_per_formula_unit": {"r²SCAN+rVV10": 133.8, "r²SCAN": 152.0, "PBEsol": 136.1, "LDA": 123.7, "HSE06": 173.5}, "polarisation_uC_per_cm2": {"r²SCAN+rVV10": 69.5, "r²SCAN": 71.8, "PBEsol": 69.1, "LDA": 67.4}, "steepest_slope_as_a_field_there_and_back_MV_per_cm": {"r²SCAN+rVV10": [13.1, 13.1], "r²SCAN": [14.3, 14.3], "PBEsol": [13.6, 13.6], "LDA": [13.0, 13.0]}, "reversed_state's_energy_meV_per_formula_unit": {"r²SCAN+rVV10": 0.0, "r²SCAN": 0.1, "PBEsol": 0.0, "LDA": 0.0}, "r²SCAN+rVV10": {"anions'_mean_travel_against_the_cations_A": 0.751, "effective_charge_of_an_anion_over_that_travel_e": -2.05, "images": {"charge_switched_uC_per_cm2": [0.0, 8.8, 20.1, 34.6, 51.4, 69.5, 87.7, 104.6, 119.1, 130.3, 139.0], "energy_meV_per_formula_unit": [0.0, 8.3, 35.0, 76.1, 116.6, 133.7, 116.4, 75.6, 34.6, 8.3, 0.0], "largest_force_left_eV_per_A": 0.04}}, "top": {"r²SCAN+rVV10": {"a_b_c_A": [5.369, 5.16, 4.882], "volume_per_cation_site_A3": 33.81, "by_element": {"Zn": {"coordination": 5.0, "bond_A": 2.07, "bader_charge_e": 1.36}, "Zr": {"coordination": 6.3, "bond_A": 2.155, "bader_charge_e": 2.68}, "O": {"coordination": 3.2, "bond_A": 2.143, "bader_charge_e": -1.34}}, "mean_anion_shifts_from_fluorite_A": {"tetragonal_along_a": 0.355, "polar_along_c": 0.6, "antipolar_along_c": 0.6}, "mean_stress_in_the_plane_GPa": 9.3}, "gap_eV": {"r²SCAN+rVV10": 3.38, "HSE06": 4.55}}}}, "easiest_uniform_route": {"r²SCAN+rVV10": "with the layers changing roles", "PBEsol": "with the layers changing roles"}, "lowest_free_path_found": {"search": "PET-MAD relaxed 14 paths, towards 3 reversed states. The one that was kept, by its r²SCAN+rVV10 top, began as the route by the tetragonal structure, taken as a moving front. It has 4 high summits in PET-MAD, of which r²SCAN+rVV10 refined 2.", "barrier_meV_per_formula_unit": {"r²SCAN+rVV10": 12.9, "r²SCAN": 9.1, "PBEsol": 10.7, "LDA": 15.8}, "PET-MAD": {"deepest_well_on_the_way_under_both_polar_states_meV_per_formula_unit": 60}, "r²SCAN+rVV10": {"barrier_eV_per_cell": 0.41, "barrier_over_the_lowest_uniform_one": 0.72, "rows_of_oxygen_at_the_top": {"under a fifth of the way": 0, "on their way": 0, "over four fifths of the way": 8}}, "top": {"r²SCAN+rVV10": {"a_b_c_A": [5.369, 5.16, 5.059], "angles_deg": [89.7, 87.5, 90.0], "volume_per_cation_site_A3": 35.0, "by_element": {"Zn": {"coordination": 4.2, "bond_A": 2.062, "bader_charge_e": 1.36}, "Zr": {"coordination": 6.3, "bond_A": 2.14, "bader_charge_e": 2.69}, "O": {"coordination": 3.2, "bond_A": 2.14, "bader_charge_e": -1.34}}, "mean_anion_shifts_from_fluorite_A": {"tetragonal_along_a": 0.377, "polar_along_c": -0.181, "antipolar_along_c": -0.222}, "mean_stress_in_the_plane_GPa": 5.5}, "gap_eV": {"r²SCAN+rVV10": 4.07, "HSE06": 5.21}}}, "changes": {"from": "ZrO2 with Zn on 3.12% of the cation sites and compensating vacancies on 1.56% of the O sites, as a (001) film at 0% biaxial strain", "the barrier to uniform reversal by the tetragonal structure, in meV per formula unit": {"r²SCAN+rVV10": -2.0, "PBEsol": -0.6, "HSE06": 0.6, "methods_agree_on_the_sign": "too close to tell among these, but there is no value in r²SCAN and LDA"}, "the barrier to uniform reversal with the layers changing roles, in meV per formula unit": "Not compared, as the two cases' bands pass by different structures halfway.", "the barrier to uniform reversal across the cation planes, in meV per formula unit": {"r²SCAN+rVV10": 8.9, "r²SCAN": 15.0, "PBEsol": 7.0, "LDA": -2.1, "HSE06": 16.9, "methods_agree_on_the_sign": "no"}, "the barrier on the lowest free path found, in meV per formula unit": {"r²SCAN+rVV10": -13.9, "r²SCAN": -17.6, "PBEsol": -15.7, "LDA": -6.2, "methods_agree_on_the_sign": "yes"}, "the polarisation that reverses by the tetragonal structure, in μC/cm²": {"r²SCAN+rVV10": -7.9, "r²SCAN": -8.9, "PBEsol": -7.6, "LDA": -5.8, "methods_agree_on_the_sign": "yes"}, "the polarisation that reverses across the cation planes, in μC/cm²": {"r²SCAN+rVV10": 3.6, "r²SCAN": 4.4, "PBEsol": 3.3, "LDA": 1.5, "methods_agree_on_the_sign": "yes"}}, "r²SCAN+rVV10_structure_at_the_top_with_the_layers_changing_roles": {"cell_A": [[10.738, 0.0, 0.0], [0.0, 10.319, 0.0], [0.428, -0.064, 10.114]], "fractional_positions": {"Zn": "0.0353 0.0102 0.0338", "Zr": "0.0124 0.9948 0.5362; 0.9858 0.2354 0.2608; 0.9839 0.2575 0.7852; 0.0082 0.4902 0.0391; 0.0202 0.4848 0.5219; 0.9832 0.7630 0.2766; 0.0062 0.7286 0.7536; 0.2301 0.9933 0.2803; 0.2267 0.0030 0.7760; 0.2605 0.2600 0.0362; 0.2702 0.2621 0.5270; 0.2357 0.5122 0.2667; 0.2324 0.4897 0.7859; 0.2609 0.7658 0.0263; 0.2617 0.7645 0.5341; 0.5187 0.9900 0.0254; 0.5103 0.9918 0.5341; 0.4863 0.2401 0.2689; 0.4818 0.2588 0.7799; 0.5088 0.4902 0.0370; 0.5190 0.4874 0.5282; 0.4808 0.7554 0.2819; 0.4833 0.7427 0.7679; 0.7328 0.9929 0.2788; 0.7354 0.0159 0.7637; 0.7593 0.2595 0.0360; 0.7720 0.2647 0.5276; 0.7373 0.5069 0.2749; 0.7362 0.4990 0.7848; 0.7573 0.7531 0.0345; 0.7626 0.7630 0.5381", "O": "0.1680 0.1154 0.1282; 0.0675 0.0977 0.3684; 0.1767 0.0996 0.6057; 0.0612 0.0925 0.8526; 0.1077 0.3685 0.1623; 0.1715 0.3884 0.4135; 0.1116 0.3601 0.6562; 0.1364 0.3546 0.9094; 0.1687 0.6047 0.1046; 0.0666 0.6028 0.3565; 0.1609 0.6155 0.6333; 0.0688 0.5867 0.8677; 0.1084 0.8664 0.1543; 0.1388 0.8614 0.4061; 0.1124 0.8665 0.6513; 0.1446 0.8569 0.8972; 0.4222 0.1499 0.1018; 0.3181 0.1513 0.3581; 0.4252 0.1536 0.6148; 0.3148 0.1533 0.8640; 0.3585 0.3868 0.1589; 0.4191 0.3686 0.4108; 0.3610 0.3946 0.6553; 0.3875 0.3921 0.9066; 0.4141 0.6451 0.1215; 0.3168 0.6556 0.3675; 0.4216 0.6513 0.6037; 0.3201 0.6485 0.8588; 0.3565 0.8919 0.1548; 0.3886 0.8896 0.4084; 0.3589 0.8894 0.6594; 0.4102 0.8736 0.9084; 0.6657 0.1040 0.1193; 0.5656 0.0914 0.3611; 0.6739 0.1011 0.5966; 0.5664 0.1011 0.8544; 0.6072 0.3636 0.1601; 0.6664 0.3806 0.4128; 0.6131 0.3627 0.6594; 0.6384 0.3675 0.9090; 0.6679 0.5974 0.1107; 0.5665 0.5987 0.3595; 0.6710 0.6070 0.6226; 0.5759 0.6079 0.8728; 0.6026 0.8562 0.1521; 0.6401 0.8599 0.4073; 0.6099 0.8667 0.6606; 0.6829 0.8921 0.9146; 0.9170 0.1495 0.1016; 0.8174 0.1500 0.3574; 0.9187 0.1493 0.6201; 0.8141 0.1629 0.8610; 0.8571 0.3860 0.1601; 0.9172 0.3682 0.4078; 0.8622 0.3964 0.6561; 0.8866 0.3948 0.9089; 0.9151 0.6454 0.1181; 0.8156 0.6575 0.3655; 0.9246 0.6499 0.5972; 0.8314 0.6679 0.8579; 0.8494 0.8800 0.1540; 0.8893 0.8913 0.4133; 0.8671 0.8853 0.6776"}}, "notes_on_the_results": {"doubts": ["In r²SCAN+rVV10 the band by the tetragonal structure passes through a structure 32 meV per formula unit below both polar states. The barrier that is given counts from the start, and the climb out of that structure is larger.", "In r²SCAN the band by the tetragonal structure falls into another phase, and has its top between two forms of that, so its top (18.2 meV per formula unit) isn't counted as this route's barrier.", "In LDA the band by the tetragonal structure falls into another phase, and has its top between two forms of that, so its top (25.8 meV per formula unit) isn't counted as this route's barrier.", "In PBEsol the band by the tetragonal structure turns sharply at its highest image, which thus wasn't climbing when the band ended. So that barrier is only that image's height, and may be no saddle's.", "In r²SCAN+rVV10 the band with the layers changing roles passes through a structure 57 meV per formula unit below both polar states. The barrier that is given counts from the start, and the climb out of that structure is larger.", "On the route with the layers changing roles none of HSE06's inner points lies above the end, so it's given no barrier.", "In PET-MAD the free path passes through a structure 60 meV per formula unit below both polar states. The barrier that is given counts from the start, and the climb out of that structure is larger.", "The structure found as the free path's top lies no higher than an end of its path in HSE06 (4.9 meV per formula unit), so it's no top there, and isn't given as a barrier."]}, "run_times": ["tighter r²SCAN+rVV10 relaxations of the phases in our DFT code, 5 runs (95 atoms): 47 to 82 s each on 8 vCPUs (AMD EPYC, AMD EPYC 9755).", "one route's r²SCAN+rVV10 relaxations and elastic bands in our DFT code, with starts and steps from PET-MAD, 3 runs (95 atoms): 778 to 4,467 s each on 8 vCPUs (AMD EPYC 9755).", "a search for paths with PET-MAD, and its r²SCAN+rVV10 saddles in our DFT code, 2 runs (95 atoms): 1,216 to 1,612 s each on 16 vCPUs (Intel Xeon 6975P-C).", "r²SCAN+rVV10 single points in our DFT code, with a search for lower electronic states and Bader charges (95 atoms): 1,949 s on 8 vCPUs (AMD EPYC 9755).", "the phases, bands and saddle relaxed again in r²SCAN, in our DFT code, with steps from PET-MAD (95 atoms): 4,545 s on 8 vCPUs (AMD EPYC 9755).", "tighter r²SCAN relaxations of the phases in our DFT code (95 atoms): 226 s on 8 vCPUs (AMD EPYC 9755).", "r²SCAN single points in our DFT code, with a search for lower electronic states (95 atoms): 596 s on 8 vCPUs (AMD EPYC 9755).", "the phases, bands and saddle relaxed again in PBEsol, in our DFT code, with steps from PET-MAD (95 atoms): 1,306 s on 8 vCPUs (AMD EPYC 9755).", "tighter PBEsol relaxations of the phases in our DFT code (95 atoms): 228 s on 8 vCPUs (AMD EPYC 9755).", "PBEsol single points in our DFT code, with a search for lower electronic states (95 atoms): 158 s on 8 vCPUs (AMD EPYC 9755).", "the phases, bands and saddle relaxed again in LDA, in our DFT code, with steps from PET-MAD (95 atoms): 5,675 s on 8 vCPUs (AMD EPYC 9755).", "tighter LDA relaxations of the phases in our DFT code (95 atoms): 137 s on 8 vCPUs (AMD EPYC 9755).", "LDA single points in our DFT code, with a search for lower electronic states (95 atoms): 164 s on 8 vCPUs (AMD EPYC 9755).", "HSE06 single points in our DFT code, with a search for lower electronic states, 4 runs (95 atoms): 12 to 53 s each on one H100.", "r²SCAN+rVV10 single points in our DFT code, with a search for lower electronic states and Berry phases (95 atoms): 4,338 s on 8 vCPUs (AMD EPYC 9755).", "r²SCAN single points in our DFT code, with a search for lower electronic states and Berry phases (95 atoms): 2,687 s on 8 vCPUs (AMD EPYC 9755).", "PBEsol single points in our DFT code, with a search for lower electronic states and Berry phases (95 atoms): 680 s on 8 vCPUs (AMD EPYC 9755).", "LDA single points in our DFT code, with a search for lower electronic states and Berry phases (95 atoms): 981 s on 8 vCPUs (AMD EPYC 9755)."]}